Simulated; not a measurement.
{"series": "Rh adatoms on Si(100), with different endings", "what_changes": "the surface's ending", "about": "These values are gathered from the members' own records, and the series may have further members that aren't given here. A pair of members is compared in the methods that have both. The methods disagree on it if two put it in opposite orders, each by more than any stated margin, and it's otherwise too close to tell if one is within that margin. Signs are counted likewise. A percentage is null where the mean size is within the margin. Agreement between methods doesn't show that they're right.", "quantities": [{"quantity": "adsorption energy, in eV", "methods_and_checks": ["Plane-wave PAW in the DFT code. Sites and paths were searched on a learned potential that was corrected to each member's first method, and were converged in every semilocal one, while any hybrid's values are single points. An adsorption energy is from the clean slab and the free atom, and is negative where the atom binds. Against 26 measured adsorption energies of metal atoms, nearly all on metals, r²SCAN+rVV10's median error is 26% (0.53 eV; always guessing the measured median gives 15%), and it binds too strongly in 21. That misses our mark of 10%."], "members": [{"member": "Si(100)-(2×1), with one Cl on each dimer atom", "note": "Its own record lists a doubt, and the adatom is only metastable on the surface. A rearranged structure has an adsorption energy of -4.95 eV in r²SCAN+rVV10.", "r²SCAN+rVV10": -4.696, "rev-vdW-DF2": -4.931, "HSE06+D3(BJ)": -4.323}, {"member": "Si(100)-(2×1), with one H on each dimer atom", "note": "Its own record lists a doubt, and the adatom is only metastable on the surface. A rearranged structure has an adsorption energy of -4.77 eV in r²SCAN+rVV10. The search's lowest site opens no bond of the surface's caps. A separate start, with the atom inside one of the surface's bonds to H, ended with one Si–H bond open, 1.05 eV higher in r²SCAN+rVV10. That is only a local minimum, and other such structures, which can be far lower, weren't sought.", "r²SCAN+rVV10": -4.619, "rev-vdW-DF2": -4.853, "PBEsol": -5.734, "HSE06+D3(BJ)": -4.258}, {"member": "Si(100)-(2×1), with one OH and one H on each dimer, and every OH on the same side of the row", "note": "Its own record lists a doubt, and the adatom is only metastable on the surface. A rearranged structure has an adsorption energy of -4.99 eV in r²SCAN+rVV10. The search's lowest site opens no bond of the surface's caps. A separate start, with the atom inside one of the surface's bonds to H, ended with one Si–H bond open, 1.13 eV higher in r²SCAN+rVV10. That is only a local minimum, and other such structures, which can be far lower, weren't sought.", "r²SCAN+rVV10": -4.82, "rev-vdW-DF2": -5.042, "PBEsol": -6.037, "HSE06+D3(BJ)": -4.203}, {"member": "bare Si(100), with buckled dimers (p(2×2))", "note": "Its own record lists a doubt, and the adatom is only metastable on the surface. A rearranged structure has an adsorption energy of -5.32 eV in r²SCAN+rVV10.", "r²SCAN+rVV10": -5.089, "rev-vdW-DF2": -5.305, "PBEsol": -6.097, "HSE06+D3(BJ)": -4.439}], "agreement": {"margin": 0.02, "all methods": {"on_each_member's_sign": {"agree": 4, "disagree": 0}, "on_each_pair's_order": {"agree": 4, "disagree": 2}}, "rev-vdW-DF2 against r²SCAN+rVV10": {"on_each_member's_sign": {"agree": 4, "disagree": 0}, "on_each_pair's_order": {"agree": 6, "disagree": 0}, "mean_difference": -0.227, "mean_absolute_difference_as_percent_of_the_mean_size": 4.7, "mean_absolute_difference_in_changes_between_members_as_percent_of_their_mean_size": 4.5}, "HSE06+D3(BJ) against r²SCAN+rVV10": {"on_each_member's_sign": {"agree": 4, "disagree": 0}, "on_each_pair's_order": {"agree": 4, "disagree": 2}, "mean_difference": 0.5, "mean_absolute_difference_as_percent_of_the_mean_size": 10.4, "mean_absolute_difference_in_changes_between_members_as_percent_of_their_mean_size": 72.4}, "PBEsol against r²SCAN+rVV10": {"on_each_member's_sign": {"agree": 3, "disagree": 0}, "on_each_pair's_order": {"agree": 3, "disagree": 0}, "mean_difference": -1.11, "mean_absolute_difference_as_percent_of_the_mean_size": 23.0, "mean_absolute_difference_in_changes_between_members_as_percent_of_their_mean_size": 44.5}}}]}